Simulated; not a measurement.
{"series": "H₂ molecules in amorphous In–Zn oxide (In:Zn = 1:1)", "what_changes": "the site", "about": "These values are gathered from the members' own records, and the series may have further members that aren't given here. A pair of members is compared in the methods that have both. The methods disagree on it if two put it in opposite orders, each by more than any stated margin, and it's otherwise too close to tell if one is within that margin. Signs are counted likewise. A percentage is null where the mean size is within the margin. Agreement between methods doesn't show that they're right.", "quantities": [{"quantity": "the formation energy at charge 0, where H₂ stays whole, in eV", "methods_and_checks": ["Plane-wave PAW DFT, in periodic amorphous cells of about 72 metal atoms that a learned potential quenched and r²SCAN relaxed. r²SCAN found the structures, and the hybrids are single points there. DD-PBE0 has 1/ε∞ of exact exchange, and HISS is a double range-separated hybrid. \"HSE06, relaxed\" is no single point, but has each structure converged again in HSE06. At each charge DFT relaxed starting structures about the site, and for a full shell that stayed there a learned potential proposed more. The lowest form at the site was taken, which needn't be the lowest in the cell. Where hops were searched, it then settled, step by step, into any lower minimum that it reaches with its electrons kept, either over less than 0.2 eV or, if that minimum is no hop away, by a way no higher than its lowest hop. Values are for the settled form unless they say otherwise. Only intact H₂ was searched, and a split pair may lie lower. Its turning is treated as a harmonic vibration, which is crude in a wide void. A formation energy has the Fermi level at the conduction edge, counts O from ½O₂ and H from ½H₂ at rest, and has Kumagai and Oba's correction for a charge's images. A level (q/q′) is the Fermi level at which those charges tie. Levels are counted from the same method's conduction edge in the perfect cell, with its atoms at rest, so a negative one is in the gap and a positive one in the band. A site that has no such form, as one that traps nothing, has no value. From each method's conduction edge, 29 levels lay on average 0.57 eV higher in r²SCAN than in the RPA with G₀W₀'s edge, and 0.40 higher in HSE06 (19 and 14% of G₀W₀'s gap). DD-PBE0's and HISS's differed from the RPA's by 2 and 5% of it (root mean squares), though their gaps are 17% wider. In a larger sample r²SCAN's offset from the RPA was about 60% greater in Ga₂O₃ than in In-rich films, and HSE06's 35% (from seven and eight levels), so both probably understate a fall in levels with Ga. Shallow forms may ionise in a larger cell, and are commonest in films with little Ga. We found no measured energy of H₂ in such a film, so that is unchecked. In crystalline ZnO, r²SCAN's harmonic H–H stretch was 1.4% under the one that measured lines imply."], "members": [{"member": "cell 1, site 152", "r²SCAN": 0.22, "HSE06": 0.33, "DD-PBE0": 0.32, "HISS": 0.25, "HSE06, relaxed": 0.33}, {"member": "cell 2, site 124", "r²SCAN": 0.04, "HSE06": 0.16, "DD-PBE0": 0.15, "HISS": 0.1, "HSE06, relaxed": 0.16}, {"member": "cell 3, site 82", "r²SCAN": 0.33, "HSE06": 0.45, "DD-PBE0": 0.43, "HISS": 0.37, "HSE06, relaxed": 0.45}, {"member": "cell 4, site 96", "r²SCAN": 0.27, "HSE06": 0.38, "DD-PBE0": 0.37, "HISS": 0.29, "HSE06, relaxed": 0.38}, {"member": "cell 5, site 143", "r²SCAN": 0.07, "HSE06": 0.19, "DD-PBE0": 0.18, "HISS": 0.11, "HSE06, relaxed": 0.19}, {"member": "cell 6, site 138", "r²SCAN": 0.18, "HSE06": 0.3, "DD-PBE0": 0.29, "HISS": 0.23, "HSE06, relaxed": 0.3}, {"member": "cell 7, site 111", "r²SCAN": 0.13, "HSE06": 0.22, "DD-PBE0": 0.21, "HISS": 0.11, "HSE06, relaxed": 0.22}], "agreement": {"margin": 0.05, "all methods": {"on_each_member's_sign": {"agree": 6, "disagree": 0, "too_close_to_tell": 1}, "on_each_pair's_order": {"agree": 15, "disagree": 0, "too_close_to_tell": 6}}, "HSE06 against r²SCAN": {"on_each_member's_sign": {"agree": 6, "disagree": 0, "too_close_to_tell": 1}, "on_each_pair's_order": {"agree": 16, "disagree": 0, "too_close_to_tell": 5}, "mean_difference": 0.113, "mean_absolute_difference_as_percent_of_the_mean_size": 63.7, "mean_absolute_difference_in_changes_between_members_as_percent_of_their_mean_size": 8.8}, "DD-PBE0 against r²SCAN": {"on_each_member's_sign": {"agree": 6, "disagree": 0, "too_close_to_tell": 1}, "on_each_pair's_order": {"agree": 16, "disagree": 0, "too_close_to_tell": 5}, "mean_difference": 0.101, "mean_absolute_difference_as_percent_of_the_mean_size": 57.3, "mean_absolute_difference_in_changes_between_members_as_percent_of_their_mean_size": 8.8}, "HISS against r²SCAN": {"on_each_member's_sign": {"agree": 6, "disagree": 0, "too_close_to_tell": 1}, "on_each_pair's_order": {"agree": 15, "disagree": 0, "too_close_to_tell": 6}, "mean_difference": 0.0314, "mean_absolute_difference_as_percent_of_the_mean_size": 21.0, "mean_absolute_difference_in_changes_between_members_as_percent_of_their_mean_size": 22.8}, "HSE06, relaxed against r²SCAN": {"on_each_member's_sign": {"agree": 6, "disagree": 0, "too_close_to_tell": 1}, "on_each_pair's_order": {"agree": 16, "disagree": 0, "too_close_to_tell": 5}, "mean_difference": 0.113, "mean_absolute_difference_as_percent_of_the_mean_size": 63.7, "mean_absolute_difference_in_changes_between_members_as_percent_of_their_mean_size": 8.8}}}, {"quantity": "the barrier of the lowest hop found at charge 0 (from H₂ to one H on metal and a hydroxyl), in eV", "methods_and_checks": ["Plane-wave PAW DFT, in periodic amorphous cells of about 72 metal atoms that a learned potential quenched and r²SCAN relaxed. r²SCAN found the structures, and the hybrids are single points there. DD-PBE0 has 1/ε∞ of exact exchange, and HISS is a double range-separated hybrid. \"HSE06, relaxed\" is no single point, but has each structure converged again in HSE06. At each charge DFT relaxed starting structures about the site, and for a full shell that stayed there a learned potential proposed more. The lowest form at the site was taken, which needn't be the lowest in the cell. Where hops were searched, it then settled, step by step, into any lower minimum that it reaches with its electrons kept, either over less than 0.2 eV or, if that minimum is no hop away, by a way no higher than its lowest hop. Values are for the settled form unless they say otherwise. Only intact H₂ was searched, and a split pair may lie lower. Its turning is treated as a harmonic vibration, which is crude in a wide void. A hop moves an O or H by over 1.5 Å to another site, or changes what an H is bonded to. It keeps any trapped electrons at every minimum and saddle on its way, and in r²SCAN has a barrier back of at least 0.15 eV. Its barrier is r²SCAN's highest saddle over the start, with no zero-point energy or correction for images. Where it has several, those within 0.1 eV of that one were tested too, and some lower ones, as where its prefactor is large. Its rate adds the waiting time over any of them that lengthens the wait by a quarter or more in some method. An untested one may still be the slowest. A rate is along that one way, and counts no time in any minimum but the start. A hop's end may fall further. A single hop may be undone, so these aren't the activation energies of diffusion. A hop is a site's lowest of its sort in r²SCAN, even where the defect would sooner ionise. A site has no value where none of that sort was converged, and may have none where its search suggests a lower one, so those that have one needn't be typical. Nor has it one in a method in which the hop is shallow, with a filled level at its start or a counted saddle over the conduction edge or within 0.3 eV of it. Against the RPA at the same structures, 36 barriers of defects with H were on average 12% lower in r²SCAN, and 7 to 8% in HSE06 and DD-PBE0, while HISS's scattered by 12%. For 24 of bare vacancies, the root mean square difference was 5% in HSE06 and DD-PBE0, 10% in r²SCAN and 14% in HISS. Converged again in cells eight times as large, in r²SCAN at the lower cutoff, 61 barriers moved by 0.10 eV (root mean square; 12% of their mean), and most where the defect rearranges the film widely. Nine more had saddles whose filled level lay over r²SCAN's conduction edge or within 0.3 eV of it, and at least four of those ionised. Even with their electrons kept at the defect, the nine fell by 25% on average (17% in HSE06 at those structures), and two by over 75%. We found no measured barrier or rate that is known to be this defect's, so these values are unchecked. Models of films' anneals and transistors' drift that were built on like calculations have missed their tests against measurements."], "members": [{"member": "cell 1, site 152", "r²SCAN": 0.72, "HSE06": 0.73, "DD-PBE0": 0.74, "HISS": 0.86, "HSE06, relaxed": 0.73}, {"member": "cell 2, site 124", "r²SCAN": 0.37, "HSE06": 0.45, "DD-PBE0": 0.46, "HISS": 0.62, "HSE06, relaxed": 0.46}, {"member": "cell 3, site 82", "r²SCAN": 0.29, "HSE06": 0.29, "DD-PBE0": 0.29, "HISS": 0.38, "HSE06, relaxed": 0.29}, {"member": "cell 4, site 96", "r²SCAN": 0.27, "HSE06": 0.28, "DD-PBE0": 0.29, "HISS": 0.35, "HSE06, relaxed": 0.28}, {"member": "cell 5, site 143", "r²SCAN": 0.6, "HSE06": 0.53, "DD-PBE0": 0.54, "HISS": 0.5, "HSE06, relaxed": 0.54}, {"member": "cell 6, site 138", "r²SCAN": 0.31, "HSE06": 0.32, "DD-PBE0": 0.33, "HISS": 0.44, "HSE06, relaxed": 0.32}, {"member": "cell 7, site 111", "r²SCAN": 0.29, "HSE06": 0.31, "DD-PBE0": 0.31, "HISS": 0.38, "HSE06, relaxed": 0.3}], "agreement": {"margin": 0.05, "all methods": {"on_each_member's_sign": {"agree": 7, "disagree": 0}, "on_each_pair's_order": {"agree": 14, "disagree": 1, "too_close_to_tell": 6}}, "HSE06 against r²SCAN": {"on_each_member's_sign": {"agree": 7, "disagree": 0}, "on_each_pair's_order": {"agree": 15, "disagree": 0, "too_close_to_tell": 6}, "mean_difference": 0.00857, "mean_absolute_difference_as_percent_of_the_mean_size": 7.0, "mean_absolute_difference_in_changes_between_members_as_percent_of_their_mean_size": 23.9}, "DD-PBE0 against r²SCAN": {"on_each_member's_sign": {"agree": 7, "disagree": 0}, "on_each_pair's_order": {"agree": 15, "disagree": 0, "too_close_to_tell": 6}, "mean_difference": 0.0157, "mean_absolute_difference_as_percent_of_the_mean_size": 8.1, "mean_absolute_difference_in_changes_between_members_as_percent_of_their_mean_size": 23.9}, "HISS against r²SCAN": {"on_each_member's_sign": {"agree": 7, "disagree": 0}, "on_each_pair's_order": {"agree": 14, "disagree": 1, "too_close_to_tell": 6}, "mean_difference": 0.0971, "mean_absolute_difference_as_percent_of_the_mean_size": 30.9, "mean_absolute_difference_in_changes_between_members_as_percent_of_their_mean_size": 59.0}, "HSE06, relaxed against r²SCAN": {"on_each_member's_sign": {"agree": 7, "disagree": 0}, "on_each_pair's_order": {"agree": 15, "disagree": 0, "too_close_to_tell": 6}, "mean_difference": 0.01, "mean_absolute_difference_as_percent_of_the_mean_size": 6.7, "mean_absolute_difference_in_changes_between_members_as_percent_of_their_mean_size": 22.9}}}, {"quantity": "the barrier of the lowest hop found at charge 0 (H₂ moves to another place), in eV", "methods_and_checks": ["Plane-wave PAW DFT, in periodic amorphous cells of about 72 metal atoms that a learned potential quenched and r²SCAN relaxed. r²SCAN found the structures, and the hybrids are single points there. DD-PBE0 has 1/ε∞ of exact exchange, and HISS is a double range-separated hybrid. \"HSE06, relaxed\" is no single point, but has each structure converged again in HSE06. At each charge DFT relaxed starting structures about the site, and for a full shell that stayed there a learned potential proposed more. The lowest form at the site was taken, which needn't be the lowest in the cell. Where hops were searched, it then settled, step by step, into any lower minimum that it reaches with its electrons kept, either over less than 0.2 eV or, if that minimum is no hop away, by a way no higher than its lowest hop. Values are for the settled form unless they say otherwise. Only intact H₂ was searched, and a split pair may lie lower. Its turning is treated as a harmonic vibration, which is crude in a wide void. A hop moves an O or H by over 1.5 Å to another site, or changes what an H is bonded to. It keeps any trapped electrons at every minimum and saddle on its way, and in r²SCAN has a barrier back of at least 0.15 eV. Its barrier is r²SCAN's highest saddle over the start, with no zero-point energy or correction for images. Where it has several, those within 0.1 eV of that one were tested too, and some lower ones, as where its prefactor is large. Its rate adds the waiting time over any of them that lengthens the wait by a quarter or more in some method. An untested one may still be the slowest. A rate is along that one way, and counts no time in any minimum but the start. A hop's end may fall further. A single hop may be undone, so these aren't the activation energies of diffusion. A hop is a site's lowest of its sort in r²SCAN, even where the defect would sooner ionise. A site has no value where none of that sort was converged, and may have none where its search suggests a lower one, so those that have one needn't be typical. Nor has it one in a method in which the hop is shallow, with a filled level at its start or a counted saddle over the conduction edge or within 0.3 eV of it. Against the RPA at the same structures, 36 barriers of defects with H were on average 12% lower in r²SCAN, and 7 to 8% in HSE06 and DD-PBE0, while HISS's scattered by 12%. For 24 of bare vacancies, the root mean square difference was 5% in HSE06 and DD-PBE0, 10% in r²SCAN and 14% in HISS. Converged again in cells eight times as large, in r²SCAN at the lower cutoff, 61 barriers moved by 0.10 eV (root mean square; 12% of their mean), and most where the defect rearranges the film widely. Nine more had saddles whose filled level lay over r²SCAN's conduction edge or within 0.3 eV of it, and at least four of those ionised. Even with their electrons kept at the defect, the nine fell by 25% on average (17% in HSE06 at those structures), and two by over 75%. We found no measured barrier or rate that is known to be this defect's, so these values are unchecked. Models of films' anneals and transistors' drift that were built on like calculations have missed their tests against measurements."], "members": [{"member": "cell 1, site 152", "r²SCAN": 1.01, "HSE06": 0.94, "DD-PBE0": 0.95, "HISS": 1.0, "HSE06, relaxed": 0.92}, {"member": "cell 2, site 124", "r²SCAN": 1.71, "HSE06": 1.6, "DD-PBE0": 1.6, "HISS": 1.46, "HSE06, relaxed": 1.61}, {"member": "cell 3, site 82", "r²SCAN": 0.88, "HSE06": 0.86, "DD-PBE0": 0.87, "HISS": 0.89, "HSE06, relaxed": 0.86}, {"member": "cell 5, site 143", "r²SCAN": 0.97, "HSE06": 0.95, "DD-PBE0": 0.95, "HISS": 0.95, "HSE06, relaxed": 0.97}, {"member": "cell 6, site 138", "r²SCAN": 1.36, "HSE06": 1.37, "DD-PBE0": 1.37, "HISS": 1.38, "HSE06, relaxed": 1.37}, {"member": "cell 7, site 111", "r²SCAN": 0.83, "HSE06": 0.79, "DD-PBE0": 0.79, "HISS": 0.76, "HSE06, relaxed": 0.8}], "agreement": {"margin": 0.05, "all methods": {"on_each_member's_sign": {"agree": 6, "disagree": 0}, "on_each_pair's_order": {"agree": 13, "disagree": 0, "too_close_to_tell": 2}}, "HSE06 against r²SCAN": {"on_each_member's_sign": {"agree": 6, "disagree": 0}, "on_each_pair's_order": {"agree": 13, "disagree": 0, "too_close_to_tell": 2}, "mean_difference": -0.0417, "mean_absolute_difference_as_percent_of_the_mean_size": 4.0, "mean_absolute_difference_in_changes_between_members_as_percent_of_their_mean_size": 13.1}, "DD-PBE0 against r²SCAN": {"on_each_member's_sign": {"agree": 6, "disagree": 0}, "on_each_pair's_order": {"agree": 13, "disagree": 0, "too_close_to_tell": 2}, "mean_difference": -0.0383, "mean_absolute_difference_as_percent_of_the_mean_size": 3.7, "mean_absolute_difference_in_changes_between_members_as_percent_of_their_mean_size": 13.1}, "HISS against r²SCAN": {"on_each_member's_sign": {"agree": 6, "disagree": 0}, "on_each_pair's_order": {"agree": 13, "disagree": 0, "too_close_to_tell": 2}, "mean_difference": -0.0533, "mean_absolute_difference_as_percent_of_the_mean_size": 5.6, "mean_absolute_difference_in_changes_between_members_as_percent_of_their_mean_size": 27.2}, "HSE06, relaxed against r²SCAN": {"on_each_member's_sign": {"agree": 6, "disagree": 0}, "on_each_pair's_order": {"agree": 13, "disagree": 0, "too_close_to_tell": 2}, "mean_difference": -0.0383, "mean_absolute_difference_as_percent_of_the_mean_size": 3.7, "mean_absolute_difference_in_changes_between_members_as_percent_of_their_mean_size": 14.1}}}]}